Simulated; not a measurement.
{"formula": "ThTe3", "space_group": "P2_1/m", "property": "electric field gradients and quadrupole couplings", "method": {"name": "r²SCAN+rVV10", "program": "dft", "known_error": "In our tests on 74 crystals, 83 quadrupole couplings of various elements lay typically 10% from the measured ones, and within 25% four times in five, though small ones can be far off."}, "notes": ["The gradients are for atoms at rest. Vzz is the tensor's principal value of largest size. A coupling is the size of eQVzz/h, for the isotope's tabulated quadrupole moment Q (Stone, IAEA, INDC(NDS)-0833, 2021). A site's number counts its element's sites in the structure's order.", "Spin–orbit coupling is left out, which can move the gradients at and beside Th and Te. In our tests it moved some heavy elements' by next to nothing, and Bi's in Bi₂Se₃ by over half.", "We haven't compared a gradient at Th with measurement, so the known error doesn't cover it.", "The remaining notes are on the crystal's structure and ground state.", "Without spin–orbit coupling, a narrow gap in r²SCAN+rVV10 of a compound of Sb, Te, Hg or Tl can be too wide as well as too narrow.", "With spin–orbit coupling a gap in r²SCAN+rVV10 is usually too narrow, so it needn't be nearer the real one than the gap without."], "caution": "Some of these results are doubtful; see the notes after them.", "structure": {"cell": {"a": 6.216, "b": 4.414, "c": 10.506, "beta": 97.71}, "sites": [["Th", "2e", 0.2148, 0.25, 0.341], ["Te", "2e", 0.0549, 0.25, 0.8314], ["Te", "2e", 0.6137, 0.25, 0.8437], ["Te", "2e", 0.7351, 0.25, 0.4367]], "relaxed_in": "r²SCAN+rVV10", "starting_structure": "a calculated one from the Materials Project"}, "values": {"sites": {"Th": {"Vzz_1e21_V_per_m2": 5.45, "asymmetry": 0.98, "isotope": "229Th", "quadrupole_coupling_size_MHz": 410, "highest_NQR_line_MHz": 109}, "Te1": {"Vzz_1e21_V_per_m2": 72.3, "asymmetry": 0.03}, "Te2": {"Vzz_1e21_V_per_m2": 74.0, "asymmetry": 0.03}, "Te3": {"Vzz_1e21_V_per_m2": -4.2, "asymmetry": 0.9}}}, "ground_state": {"method": "r²SCAN+rVV10", "program": "dft", "energy_above_hull_meV_per_atom": 0, "magnetic_order": "none"}, "notes_on_the_results": {"notes": ["Where the asymmetry is near 1, Vzz's sign and axis say little."]}, "run_times": {"this_property": ["r²SCAN+rVV10 single point with electric field gradients (8 atoms, 144 k-points): 22 s on 4 vCPUs (AMD EPYC)."]}}